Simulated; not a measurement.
{"material": "amorphous Ca₀.₈La₀.₂O₁.₁ on Si", "family": "amorphous insulators on silicon, germanium and other cubic channels", "design": {"channel": "Si", "host": "Ca", "guest": "La", "share": 0.2, "nitrogen": 0}, "what": "one periodic stack of amorphous Ca₀.₈La₀.₂O₁.₁ and Si(001), with two interfaces", "formula": "Ca48La12O82Si88", "method": "A stack is periodic, with two abrupt interfaces on Si(001), and has no native oxide, interlayer, hydrogen or fixed charge. The insulator has just enough extra anions to take the electrons of the faces' cut bonds. The insulator was melted and quenched between the faces by the learned potential PET-MAD, with every mass set to 25 u, under restraints that keep the channel whole, its back bonds free of anions, the anions apart and the film unpolarised. Then r²SCAN relaxed it for up to about eight steps at one k-point, with the channel's inner planes held, and lined up the two sides by the potentials at their atoms. The insulator's edges are medians over 6 cells of the glass alone, which PET-MAD quenched and r²SCAN relaxed. They are from PBE0 with 1/ε∞ of exact exchange, in one snapshot of PET-MAD's zero-point and 300 K vibrations. The channel's edges are HSE06's at r²SCAN's lattice, with the valence edge raised as spin–orbit coupling raises r²SCAN's. The code is our DFT code, but for the channel's lattice and spin–orbit shift and the glass's ε∞, which are VASP's.", "check_against_measurements": {"summary": "This method failed its check, against internal photoemission from one group on 12 channels and photoemission from seven groups on silicon. Between channels, a change in the insulator's conduction edge over the channel's valence edge was 0.68 eV off (root mean square), where 0.5 was allowed and predicting no change gives 0.70. A change of insulator was 0.69 eV off for electrons, against 0.64, and 0.87 for holes, against 0.92. Without silica, both were about twice as far off as predicting no change. Against internal photoemission, the conduction edges of insulators other than silica lay 0.5 eV too low on silicon, on average, and 0.5 eV too high on germanium. Barriers for holes were 0.7 eV too high on average, and Al₂O₃'s and HfO₂'s on silicon 0.9 to 2.3 eV too high. Nine of the alloy channels weren't compared, SiGe among them. The channel's gap, which the barrier for electrons subtracts, is unchecked, as are the density, the permittivity and the bonds.", "properties": {}}, "caveats": ["The potential feels no long-range field, and it sets where the ions near the interface end up, and so the interface's dipole. Melting eight pairs again in r²SCAN moved their mean barriers by up to 0.7 eV, and the standard errors leave that out.", "A stack has a gap if r²SCAN gives it over 0.3 eV at its one k-point. The others are averaged in, and the mean is unsound if they are the majority.", "By our own rule, a cell is partly crystallised if its cations' strongest Bragg peak is over half a perfect crystal's. Glassy ones have 0.15 to 0.4 of it, and some lie between.", "The hybrid's gaps of these glasses can miss those of real films by about 2 eV either way. Silica's is 9.9 eV against a measured 8.9 (Afanas'ev and Stesmans, 2000)."], "this_stack": {"electron_barrier_ev": 0.893, "hole_barrier_ev": 2.666, "r2scan_gap_at_one_k_point_ev": 0.975}, "mean_of_all_stacks": {"electron_barrier_ev": 1.241, "hole_barrier_ev": 2.318, "percent_with_a_gap": 90.0}, "partly_crystallised": false, "strongest_bragg_peak_of_the_cations": 0.26, "mean_atom_of_the_channel_faces": {"bonds_to_insulator_anions": 2.062, "bonds_to_insulator_cations": 0.0, "bonds_along_the_face": 0.0, "share_with_under_four_bonds": 0.0}, "largest_force_left_ev_angstrom": 0.053, "quench_ps": 13.8, "structure_from_learned_potential": {"lattice_angstrom": [[10.88, 0.0, 0.0], [0.0, 10.88, 0.0], [0.0, 0.0, 36.692]], "sites_fractional": [["Si", 0.0027, 0.9714, 0.3741], ["Si", 0.2712, 0.2722, 0.3727], ["Si", 0.0221, 0.5226, 0.3727], ["Si", 0.2394, 0.7292, 0.3711], ["Si", 0.5252, 0.0244, 0.3686], ["Si", 0.7325, 0.2274, 0.3712], ["Si", 0.4802, 0.4779, 0.3694], ["Si", 0.7828, 0.7725, 0.3721], ["Si", 0.1276, 0.3774, 0.3354], ["Si", 0.377, 0.1298, 0.3342], ["Si", 0.1326, 0.8704, 0.333], ["Si", 0.3769, 0.622, 0.3329], ["Si", 0.6239, 0.3679, 0.3333], ["Si", 0.885, 0.1201, 0.338], ["Si", 0.6345, 0.8768, 0.3342], ["Si", 0.8781, 0.6243, 0.3341], ["Si", 0.0008, 0.25, 0.2987], ["Si", 0.2529, 0.0018, 0.2971], ["Si", 0.0016, 0.7498, 0.2962], ["Si", 0.2489, 0.4999, 0.2962], ["Si", 0.499, 0.2498, 0.2955], ["Si", 0.7574, 0.0038, 0.2973], ["Si", 0.5033, 0.7519, 0.2974], ["Si", 0.7494, 0.499, 0.2975], ["Si", 0.125, 0.125, 0.2594], ["Si", 0.375, 0.375, 0.2594], ["Si", 0.125, 0.625, 0.2594], ["Si", 0.375, 0.875, 0.2594], ["Si", 0.625, 0.125, 0.2594], ["Si", 0.875, 0.375, 0.2594], ["Si", 0.625, 0.625, 0.2594], ["Si", 0.875, 0.875, 0.2594], ["Si", 0.0, 0.0, 0.2224], ["Si", 0.25, 0.25, 0.2224], ["Si", 0.0, 0.5, 0.2224], ["Si", 0.25, 0.75, 0.2224], ["Si", 0.5, 0.0, 0.2224], ["Si", 0.75, 0.25, 0.2224], ["Si", 0.5, 0.5, 0.2224], ["Si", 0.75, 0.75, 0.2224], ["Si", 0.125, 0.375, 0.1853], ["Si", 0.375, 0.125, 0.1853], ["Si", 0.125, 0.875, 0.1853], ["Si", 0.375, 0.625, 0.1853], ["Si", 0.625, 0.375, 0.1853], ["Si", 0.875, 0.125, 0.1853], ["Si", 0.625, 0.875, 0.1853], ["Si", 0.875, 0.625, 0.1853], ["Si", 0.0, 0.25, 0.1483], ["Si", 0.25, 0.0, 0.1483], ["Si", 0.0, 0.75, 0.1483], ["Si", 0.25, 0.5, 0.1483], ["Si", 0.5, 0.25, 0.1483], ["Si", 0.75, 0.0, 0.1483], ["Si", 0.5, 0.75, 0.1483], ["Si", 0.75, 0.5, 0.1483], ["Si", 0.125, 0.125, 0.1112], ["Si", 0.375, 0.375, 0.1112], ["Si", 0.125, 0.625, 0.1112], ["Si", 0.375, 0.875, 0.1112], ["Si", 0.625, 0.125, 0.1112], ["Si", 0.875, 0.375, 0.1112], ["Si", 0.625, 0.625, 0.1112], ["Si", 0.875, 0.875, 0.1112], ["Si", 0.9944, 0.004, 0.0738], ["Si", 0.2501, 0.2517, 0.0715], ["Si", 0.9959, 0.5014, 0.0739], ["Si", 0.2528, 0.7458, 0.0747], ["Si", 0.4951, 0.0041, 0.0738], ["Si", 0.7485, 0.2493, 0.0734], ["Si", 0.502, 0.4976, 0.0727], ["Si", 0.7455, 0.7518, 0.0725], ["Si", 0.1163, 0.3756, 0.0352], ["Si", 0.3738, 0.1226, 0.0331], ["Si", 0.1197, 0.87, 0.0413], ["Si", 0.3704, 0.6189, 0.0344], ["Si", 0.6159, 0.3609, 0.0368], ["Si", 0.8674, 0.1213, 0.0336], ["Si", 0.6133, 0.8791, 0.0357], ["Si", 0.8629, 0.6164, 0.0359], ["Si", 0.9717, 0.2706, 0.9977], ["Si", 0.2493, 0.975, 0.0022], ["Si", 0.0114, 0.7331, 0.0052], ["Si", 0.2141, 0.5199, 0.9964], ["Si", 0.4862, 0.1742, 0.9786], ["Si", 0.716, 0.0176, 0.9964], ["Si", 0.4684, 0.7737, 0.9986], ["Si", 0.7539, 0.4642, 0.999], ["Ca", 0.9468, 0.3204, 0.747], ["O", 0.1855, 0.9617, 0.8127], ["O", 0.2484, 0.471, 0.9553], ["O", 0.3633, 0.6844, 0.5466], ["La", 0.9984, 0.6039, 0.5178], ["Ca", 0.5969, 0.0272, 0.4551], ["O", 0.6287, 0.1935, 0.6393], ["O", 0.6314, 0.4529, 0.6055], ["Ca", 0.2497, 0.0419, 0.6011], ["O", 0.9631, 0.8021, 0.9686], ["Ca", 0.3846, 0.1105, 0.7474], ["O", 0.7006, 0.7234, 0.8911], ["Ca", 0.1829, 0.2018, 0.8328], ["O", 0.7881, 0.9898, 0.5709], ["O", 0.9304, 0.7817, 0.482], ["O", 0.0303, 0.2261, 0.9588], ["La", 0.9948, 0.4004, 0.9098], ["O", 0.7664, 0.9234, 0.7336], ["O", 0.2414, 0.9302, 0.4894], ["O", 0.7067, 0.6635, 0.7019], ["Ca", 0.0513, 0.7722, 0.4351], ["Ca", 0.3289, 0.9192, 0.9259], ["Ca", 0.3353, 0.4673, 0.5437], ["Ca", 0.481, 0.5061, 0.9584], ["La", 0.189, 0.4265, 0.4521], ["O", 0.029, 0.7773, 0.5595], ["La", 0.1604, 0.7558, 0.8461], ["O", 0.6334, 0.1366, 0.9809], ["O", 0.9911, 0.1265, 0.7223], ["O", 0.8296, 0.0653, 0.8929], ["O", 0.3843, 0.7126, 0.7143], ["O", 0.451, 0.3073, 0.9633], ["O", 0.8598, 0.9865, 0.653], ["O", 0.8691, 0.2785, 0.5774], ["O", 0.647, 0.7771, 0.6149], ["Ca", 0.9498, 0.0785, 0.6011], ["O", 0.3524, 0.8688, 0.9881], ["O", 0.5325, 0.4789, 0.7733], ["Ca", 0.3871, 0.9817, 0.8255], ["O", 0.1392, 0.5141, 0.56], ["Ca", 0.2783, 0.0298, 0.4323], ["O", 0.9703, 0.4832, 0.4121], ["O", 0.2762, 0.7331, 0.9017], ["O", 0.8444, 0.3852, 0.8667], ["O", 0.0423, 0.3697, 0.4937], ["La", 0.6172, 0.0761, 0.8995], ["Ca", 0.0786, 0.3063, 0.5545], ["O", 0.5214, 0.7297, 0.9594], ["O", 0.5441, 0.8051, 0.4692], ["La", 0.6662, 0.9932, 0.7861], ["La", 0.3391, 0.7394, 0.4866], ["Ca", 0.0161, 0.0116, 0.7755], ["O", 0.253, 0.9907, 0.7111], ["O", 0.0466, 0.8322, 0.7402], ["O", 0.7769, 0.2999, 0.4064], ["O", 0.8673, 0.3732, 0.9844], ["O", 0.7229, 0.1656, 0.4813], ["Ca", 0.957, 0.4913, 0.8216], ["O", 0.1961, 0.2892, 0.8903], ["La", 0.3451, 0.115, 0.5255], ["La", 0.2564, 0.8162, 0.7559], ["O", 0.964, 0.7074, 0.8193], ["Ca", 0.5152, 0.7553, 0.4102], ["O", 0.3643, 0.1807, 0.8056], ["O", 0.4696, 0.9656, 0.4055], ["O", 0.0776, 0.9818, 0.4117], ["Ca", 0.7649, 0.7239, 0.9512], ["O", 0.8959, 0.865, 0.384], ["Ca", 0.7134, 0.5143, 0.8975], ["Ca", 0.7017, 0.4802, 0.7293], ["Ca", 0.5503, 0.3288, 0.4781], ["O", 0.3349, 0.2828, 0.7126], ["O", 0.7293, 0.7202, 0.4102], ["Ca", 0.5028, 0.28, 0.5943], ["O", 0.632, 0.1201, 0.3848], ["O", 0.3068, 0.2731, 0.5679], ["O", 0.0184, 0.8584, 0.8928], ["Ca", 0.5376, 0.2862, 0.7997], ["Ca", 0.575, 0.7984, 0.7303], ["O", 0.6876, 0.5216, 0.9632], ["Ca", 0.8707, 0.7222, 0.7605], ["Ca", 0.5269, 0.2611, 0.6905], ["O", 0.5705, 0.3044, 0.5384], ["O", 0.4766, 0.9363, 0.8803], ["O", 0.3727, 0.3814, 0.3836], ["O", 0.3342, 0.7141, 0.8116], ["Ca", 0.8473, 0.1871, 0.8419], ["O", 0.1149, 0.0837, 0.5547], ["O", 0.5403, 0.5431, 0.4043], ["La", 0.8382, 0.8285, 0.8529], ["Ca", 0.7478, 0.5047, 0.4134], ["Ca", 0.3957, 0.4929, 0.7264], ["O", 0.4361, 0.087, 0.945], ["O", 0.8774, 0.5034, 0.7649], ["Ca", 0.7476, 0.8253, 0.6701], ["Ca", 0.4731, 0.8187, 0.5799], ["Ca", 0.6387, 0.0026, 0.6178], ["O", 0.157, 0.6329, 0.4717], ["O", 0.6344, 0.1477, 0.8395], ["Ca", 0.8615, 0.3055, 0.4633], ["O", 0.3611, 0.4413, 0.4846], ["O", 0.1158, 0.6342, 0.9882], ["Ca", 0.731, 0.7014, 0.4808], ["Ca", 0.1933, 0.6996, 0.5852], ["O", 0.8578, 0.9988, 0.8128], ["O", 0.309, 0.8419, 0.6162], ["O", 0.5392, 0.4549, 0.6879], ["Ca", 0.591, 0.5941, 0.6481], ["O", 0.1158, 0.0844, 0.642], ["La", 0.9638, 0.0017, 0.9369], ["O", 0.22, 0.2256, 0.4112], ["O", 0.1257, 0.6324, 0.3831], ["Ca", 0.4946, 0.7289, 0.8961], ["O", 0.0085, 0.2617, 0.8047], ["O", 0.7555, 0.9476, 0.9589], ["O", 0.2926, 0.7761, 0.4101], ["O", 0.433, 0.1376, 0.4713], ["O", 0.5985, 0.1714, 0.7468], ["O", 0.4968, 0.5228, 0.8947], ["Ca", 0.2907, 0.4849, 0.8901], ["Ca", 0.7261, 0.1555, 0.541], ["O", 0.4669, 0.034, 0.5743], ["Ca", 0.042, 0.9516, 0.6882], ["O", 0.4559, 0.9258, 0.7699], ["Ca", 0.8185, 0.7895, 0.5758], ["Ca", 0.1738, 0.1803, 0.6915], ["O", 0.1882, 0.0188, 0.9632], ["Ca", 0.2482, 0.2351, 0.9464], ["La", 0.7706, 0.1068, 0.6998], ["Ca", 0.715, 0.4526, 0.5497], ["Ca", 0.7721, 0.338, 0.6331], ["Ca", 0.3764, 0.8752, 0.6729], ["Ca", 0.5275, 0.6434, 0.8078], ["O", 0.8039, 0.3192, 0.6974], ["O", 0.1043, 0.5433, 0.8712], ["O", 0.6832, 0.7738, 0.7969], ["O", 0.9025, 0.5773, 0.9242], ["O", 0.7313, 0.4707, 0.4733], ["O", 0.7889, 0.6375, 0.5372], ["Ca", 0.0466, 0.9278, 0.5182], ["O", 0.5714, 0.9344, 0.6779], ["Ca", 0.0764, 0.6875, 0.9255]]}, "structure_after_r2scan": {"lattice_angstrom": [[10.88, 0.0, 0.0], [0.0, 10.88, 0.0], [0.0, 0.0, 36.692]], "sites_fractional": [["Si", 0.0019, 0.9726, 0.373], ["Si", 0.2713, 0.2736, 0.3729], ["Si", 0.023, 0.5218, 0.3738], ["Si", 0.2387, 0.7263, 0.3714], ["Si", 0.5259, 0.0227, 0.3685], ["Si", 0.7302, 0.2281, 0.371], ["Si", 0.4802, 0.4778, 0.3699], ["Si", 0.7842, 0.7744, 0.372], ["Si", 0.1274, 0.3778, 0.3359], ["Si", 0.3762, 0.1289, 0.3348], ["Si", 0.132, 0.8685, 0.3332], ["Si", 0.3772, 0.6212, 0.3331], ["Si", 0.6233, 0.3684, 0.3333], ["Si", 0.8846, 0.1224, 0.3381], ["Si", 0.6353, 0.8768, 0.3339], ["Si", 0.8795, 0.6244, 0.3348], ["Si", 0.0011, 0.2508, 0.2985], ["Si", 0.2522, 0.0006, 0.2972], ["Si", 0.0018, 0.7492, 0.2962], ["Si", 0.2488, 0.4993, 0.2963], ["Si", 0.4982, 0.2496, 0.2956], ["Si", 0.758, 0.0049, 0.2972], ["Si", 0.5032, 0.7516, 0.2974], ["Si", 0.7498, 0.4995, 0.2976], ["Si", 0.125, 0.125, 0.2594], ["Si", 0.375, 0.375, 0.2594], ["Si", 0.125, 0.625, 0.2594], ["Si", 0.375, 0.875, 0.2594], ["Si", 0.625, 0.125, 0.2594], ["Si", 0.875, 0.375, 0.2594], ["Si", 0.625, 0.625, 0.2594], ["Si", 0.875, 0.875, 0.2594], ["Si", 0.0, 0.0, 0.2224], ["Si", 0.25, 0.25, 0.2224], ["Si", 0.0, 0.5, 0.2224], ["Si", 0.25, 0.75, 0.2224], ["Si", 0.5, 0.0, 0.2224], ["Si", 0.75, 0.25, 0.2224], ["Si", 0.5, 0.5, 0.2224], ["Si", 0.75, 0.75, 0.2224], ["Si", 0.125, 0.375, 0.1853], ["Si", 0.375, 0.125, 0.1853], ["Si", 0.125, 0.875, 0.1853], ["Si", 0.375, 0.625, 0.1853], ["Si", 0.625, 0.375, 0.1853], ["Si", 0.875, 0.125, 0.1853], ["Si", 0.625, 0.875, 0.1853], ["Si", 0.875, 0.625, 0.1853], ["Si", 0.0, 0.25, 0.1483], ["Si", 0.25, 0.0, 0.1483], ["Si", 0.0, 0.75, 0.1483], ["Si", 0.25, 0.5, 0.1483], ["Si", 0.5, 0.25, 0.1483], ["Si", 0.75, 0.0, 0.1483], ["Si", 0.5, 0.75, 0.1483], ["Si", 0.75, 0.5, 0.1483], ["Si", 0.125, 0.125, 0.1112], ["Si", 0.375, 0.375, 0.1112], ["Si", 0.125, 0.625, 0.1112], ["Si", 0.375, 0.875, 0.1112], ["Si", 0.625, 0.125, 0.1112], ["Si", 0.875, 0.375, 0.1112], ["Si", 0.625, 0.625, 0.1112], ["Si", 0.875, 0.875, 0.1112], ["Si", 0.9945, 0.0043, 0.0742], ["Si", 0.2503, 0.2522, 0.0718], ["Si", 0.9964, 0.5018, 0.0742], ["Si", 0.2527, 0.7464, 0.075], ["Si", 0.4949, 0.0045, 0.0742], ["Si", 0.7469, 0.2521, 0.0736], ["Si", 0.504, 0.497, 0.0729], ["Si", 0.746, 0.752, 0.0729], ["Si", 0.1177, 0.3769, 0.0356], ["Si", 0.3741, 0.1244, 0.0338], ["Si", 0.1198, 0.8713, 0.042], ["Si", 0.3718, 0.6198, 0.0353], ["Si", 0.6101, 0.3571, 0.0359], ["Si", 0.8681, 0.1227, 0.0345], ["Si", 0.6147, 0.8799, 0.0364], ["Si", 0.8635, 0.6173, 0.0362], ["Si", 0.9716, 0.2724, 0.9987], ["Si", 0.2506, 0.9766, 0.0036], ["Si", 0.0126, 0.7346, 0.0063], ["Si", 0.2159, 0.5228, 0.9973], ["Si", 0.4873, 0.1787, 0.9804], ["Si", 0.7171, 0.0196, 0.9974], ["Si", 0.4688, 0.7756, 0.9998], ["Si", 0.7537, 0.4658, 0.0006], ["Ca", 0.9531, 0.3337, 0.7477], ["O", 0.1938, 0.976, 0.8143], ["O", 0.2508, 0.4758, 0.956], ["O", 0.3649, 0.6979, 0.5477], ["La", 0.006, 0.6125, 0.5185], ["Ca", 0.6091, 0.0245, 0.4535], ["O", 0.6392, 0.2053, 0.642], ["O", 0.6439, 0.4619, 0.6059], ["Ca", 0.2597, 0.0625, 0.5999], ["O", 0.9653, 0.8045, 0.9696], ["Ca", 0.3915, 0.1273, 0.7484], ["O", 0.7056, 0.7322, 0.8924], ["Ca", 0.1849, 0.2138, 0.833], ["O", 0.7972, 0.9981, 0.571], ["O", 0.9394, 0.7845, 0.4822], ["O", 0.0309, 0.2292, 0.9596], ["La", 0.9976, 0.4044, 0.9109], ["O", 0.776, 0.9368, 0.734], ["O", 0.2142, 0.9178, 0.4814], ["O", 0.7173, 0.6774, 0.7027], ["Ca", 0.0782, 0.7927, 0.4389], ["Ca", 0.3292, 0.9237, 0.9272], ["Ca", 0.3294, 0.4811, 0.5458], ["Ca", 0.4837, 0.5074, 0.9594], ["La", 0.1893, 0.4206, 0.454], ["O", 0.0311, 0.7901, 0.5608], ["La", 0.1664, 0.7642, 0.8466], ["O", 0.6346, 0.1371, 0.9812], ["O", 0.0007, 0.1423, 0.7226], ["O", 0.8319, 0.0698, 0.894], ["O", 0.391, 0.7282, 0.7153], ["O", 0.4508, 0.3097, 0.9632], ["O", 0.8677, 0.0003, 0.6536], ["O", 0.8733, 0.285, 0.5782], ["O", 0.654, 0.7895, 0.6151], ["Ca", 0.9585, 0.086, 0.6016], ["O", 0.3533, 0.8704, 0.9891], ["O", 0.5414, 0.4911, 0.7742], ["Ca", 0.3956, 0.0054, 0.8276], ["O", 0.1376, 0.526, 0.5633], ["Ca", 0.283, 0.0362, 0.4315], ["O", 0.9716, 0.4742, 0.4127], ["O", 0.2809, 0.737, 0.9017], ["O", 0.8459, 0.3927, 0.8678], ["O", 0.0375, 0.3796, 0.4952], ["La", 0.6185, 0.0784, 0.9021], ["Ca", 0.0771, 0.3162, 0.5554], ["O", 0.5229, 0.7318, 0.9606], ["O", 0.5519, 0.8062, 0.469], ["La", 0.6725, 0.0034, 0.7865], ["La", 0.3459, 0.7594, 0.4873], ["Ca", 0.0221, 0.025, 0.7764], ["O", 0.2617, 0.0081, 0.7116], ["O", 0.0546, 0.8473, 0.7413], ["O", 0.7677, 0.3011, 0.4071], ["O", 0.8655, 0.3728, 0.9856], ["O", 0.7304, 0.1711, 0.4807], ["Ca", 0.9596, 0.5018, 0.8232], ["O", 0.1969, 0.2946, 0.8911], ["La", 0.3666, 0.1686, 0.5254], ["La", 0.2644, 0.8324, 0.757], ["O", 0.9692, 0.7185, 0.8208], ["Ca", 0.5162, 0.7541, 0.4098], ["O", 0.3677, 0.2004, 0.8063], ["O", 0.4722, 0.9632, 0.4056], ["O", 0.0801, 0.9899, 0.4099], ["Ca", 0.7682, 0.7271, 0.9531], ["O", 0.8934, 0.8704, 0.3847], ["Ca", 0.7176, 0.5217, 0.8988], ["Ca", 0.7097, 0.4961, 0.7306], ["Ca", 0.5671, 0.3219, 0.4755], ["O", 0.3437, 0.2998, 0.7134], ["O", 0.7289, 0.7202, 0.41], ["Ca", 0.515, 0.2915, 0.5966], ["O", 0.632, 0.119, 0.3848], ["O", 0.3174, 0.2959, 0.5754], ["O", 0.0234, 0.8649, 0.8939], ["Ca", 0.5442, 0.2993, 0.8011], ["Ca", 0.5821, 0.81, 0.731], ["O", 0.6895, 0.5244, 0.9644], ["Ca", 0.8783, 0.7368, 0.7614], ["Ca", 0.5386, 0.2803, 0.6924], ["O", 0.5735, 0.3028, 0.5379], ["O", 0.4778, 0.9411, 0.8819], ["O", 0.3732, 0.3815, 0.3842], ["O", 0.3318, 0.713, 0.8094], ["Ca", 0.8472, 0.1944, 0.8437], ["O", 0.1209, 0.1005, 0.5546], ["O", 0.5379, 0.5408, 0.4058], ["La", 0.8435, 0.8404, 0.8547], ["Ca", 0.7471, 0.5065, 0.4118], ["Ca", 0.4019, 0.509, 0.7275], ["O", 0.4371, 0.0899, 0.9465], ["O", 0.8867, 0.5176, 0.7656], ["Ca", 0.7558, 0.8391, 0.6708], ["Ca", 0.4767, 0.8349, 0.5805], ["Ca", 0.647, 0.0156, 0.6185], ["O", 0.1802, 0.6251, 0.4747], ["O", 0.6337, 0.1509, 0.8407], ["Ca", 0.8677, 0.3128, 0.4612], ["O", 0.3427, 0.3724, 0.4936], ["O", 0.1178, 0.6368, 0.9892], ["Ca", 0.739, 0.7014, 0.4793], ["Ca", 0.1957, 0.7156, 0.5866], ["O", 0.8642, 0.0095, 0.8138], ["O", 0.3136, 0.8576, 0.6165], ["O", 0.5454, 0.4743, 0.6889], ["Ca", 0.6039, 0.6055, 0.6479], ["O", 0.1248, 0.0986, 0.6422], ["La", 0.9659, 0.0056, 0.9387], ["O", 0.2206, 0.2302, 0.4122], ["O", 0.1256, 0.6313, 0.3851], ["Ca", 0.4993, 0.7347, 0.8982], ["O", 0.0092, 0.2731, 0.8055], ["O", 0.7584, 0.9497, 0.96], ["O", 0.2949, 0.7751, 0.41], ["O", 0.4474, 0.1275, 0.4708], ["O", 0.6055, 0.1847, 0.7486], ["O", 0.5011, 0.5284, 0.8957], ["Ca", 0.294, 0.4917, 0.8909], ["Ca", 0.7339, 0.1599, 0.5404], ["O", 0.476, 0.0532, 0.5761], ["Ca", 0.0514, 0.9677, 0.6889], ["O", 0.4603, 0.9423, 0.772], ["Ca", 0.8202, 0.7967, 0.5746], ["Ca", 0.1837, 0.1957, 0.6914], ["O", 0.1888, 0.0213, 0.9647], ["Ca", 0.2504, 0.2391, 0.9474], ["La", 0.7787, 0.1199, 0.7003], ["Ca", 0.7199, 0.457, 0.5488], ["Ca", 0.7838, 0.3471, 0.6338], ["Ca", 0.3823, 0.8904, 0.6732], ["Ca", 0.5299, 0.6535, 0.809], ["O", 0.8076, 0.3345, 0.6987], ["O", 0.1067, 0.5511, 0.8725], ["O", 0.6852, 0.7839, 0.7963], ["O", 0.9065, 0.5799, 0.9261], ["O", 0.7305, 0.4727, 0.4726], ["O", 0.7952, 0.6404, 0.5367], ["Ca", 0.046, 0.9406, 0.5189], ["O", 0.579, 0.9451, 0.6786], ["Ca", 0.08, 0.6917, 0.9261]]}, "definitions": "The barrier for holes is the channel's valence edge less the insulator's, and that for electrons is the insulator's conduction edge less the channel's. By our own rule, the glass's valence edge passes over one filled level for every 20 anions, which in oxides usually puts it 0.2 to 0.7 eV under the highest, and with nitrogen can put it further. Its conduction edge passes over up to as many empty levels that are spread over fewer than ten atoms.", "run_times": ["r²SCAN and HSE06 on the channel's crystal in our DFT code (8 atoms): 26 s on 16 vCPUs (Intel Xeon).", "melt, quench and vibrations of the glass with PET-MAD, 6 runs (105 atoms): 1,251 to 3,013 s each on 4 vCPUs (AMD EPYC, Intel Xeon).", "r²SCAN relaxation of the glass in our DFT code, 6 runs (105 atoms): 116 to 1,186 s each on 16 vCPUs (AMD EPYC, Intel Xeon).", "levels of the glass in our DFT code, once with HSE06 and twice with dielectric-dependent PBE0, 6 runs (105 atoms): 296 to 961 s each on 16 vCPUs (AMD EPYC, Intel Xeon).", "melt and quench of the insulator on the channel with PET-MAD, 10 runs (230 atoms): 523 to 1,324 s each on 16 vCPUs (AMD EPYC, Intel Xeon).", "r²SCAN relaxation of the stack in our DFT code, 10 runs (230 atoms): 202 to 426 s each on 16 vCPUs (AMD EPYC, Intel Xeon)."]}